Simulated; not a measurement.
{"formula": "BaMgRh", "space_group": "P4/nmm", "property": "relaxed structure and formation energy", "method": {"name": "r²SCAN", "program": "dft", "known_error": "On alloys and other crystals with few anions or none in our tests, it missed measured formation enthalpies by 0.05 eV per atom and volumes by 1.5% on average. Its competing phases and elements may have used any of our builds. Put on one zero, their energies agreed within 0.13 meV per atom in nine of ten, but about one magnetic run in fifty ended in another state."}, "notes": ["A learned potential took the relaxation's first steps, and DFT finished it. No distortion of lower symmetry was looked for, except any that an order of spins or orbitals brings, so the crystal may be unstable against one.", "The hull is built from a list of measured and predicted phases of these elements, in the same method. Most of those were relaxed by a learned potential and then loosely by DFT, which in a few left the potential's cell as it was.", "In our tests the cohesive energies of 22 transition metals missed by 0.4 eV per atom on average, and a compound carries its elements' errors in proportion.", "The states at the Fermi level are averaged over about 0.1 eV.", "The formation energy is relative to bcc Ba, hcp Mg and fcc Rh.", "Our list of phases has no other structure of this formula, so none was compared."], "structure": {"origin_choice": 2, "cell": {"a": 4.273, "c": 8.631}, "sites": [["Ba", "2c", 0.25, 0.25, 0.3268], ["Mg", "2a", 0.75, 0.25, 0], ["Rh", "2c", 0.25, 0.25, 0.8034]], "relaxed_in": "r²SCAN", "before_relaxation": {"source": "a calculated one from the Alexandria database", "space_group": "P4/nmm", "origin_choice": 2, "cell": {"a": 4.338, "c": 8.535}, "sites": [["Ba", "2c", 0.25, 0.25, 0.3311], ["Mg", "2a", 0.75, 0.25, 0], ["Rh", "2c", 0.25, 0.25, 0.803]]}}, "values": {"formation_energy_eV_per_atom": -0.293, "energy_above_hull_meV_per_atom": 54, "cohesive_energy_eV_per_atom": 3.36, "band_gap_eV": 0.0, "states_at_fermi_level_per_eV_per_atom": 0.54, "unenhanced_sommerfeld_coefficient_mJ_per_K2_per_mol_of_atoms": 1.27, "density_g_per_cm3": 5.58, "volume_Å3_per_atom": 26.26, "magnetic_order": "none", "dimensions_of_bonding": 3, "is_polar": false, "nearest_neighbours_Å": {"Mg–Rh": 2.73, "Ba–Rh": 3.22}, "neighbours": {"Ba": "5 Rh (4 at 3.22 and 1 at 4.11 Å) and 4 Mg at 3.54 Å", "Mg": "4 Rh at 2.73 Å, 4 Mg at 3.02 Å and 4 Ba at 3.54 Å [distorted cuboctahedron]", "Rh": "4 Mg at 2.73 Å and 5 Ba (4 at 3.22 and 1 at 4.11 Å)"}, "lowest_mixture_of_other_formulas": [{"formula": "Mg3Rh2", "space_group": "I4/mmm", "share_of_atoms": 0.556, "formation_energy_eV_per_atom": -0.446, "structure_is_by_analogy": true}, {"formula": "Ba3Rh", "space_group": "C2/m", "share_of_atoms": 0.444, "formation_energy_eV_per_atom": -0.224, "structure_is_by_analogy": true}], "energy_above_that_mixture_meV_per_atom": 54}, "notes_on_the_results": {"notes": ["No lower state came from starting with parallel or opposed spins."]}, "run_times": {"relaxation_and_ground_state": ["The learned potential PET-MAD, first guess at the structure, which DFT may not use (6 atoms): 13 s on 4 vCPUs (AMD EPYC).", "r²SCAN single point, 11 runs: from 7 s (6 atoms, 192 k-points, light settings) to 21 s (12 atoms, 98 k-points, spin-polarised, light settings) on 4 vCPUs (AMD EPYC), summing to 2.3 min.", "r²SCAN single point (12 atoms, 96 k-points, spin-polarised, light settings): 15 s on 16 vCPUs (AMD EPYC).", "r²SCAN relaxation (6 atoms, 216 k-points, 6 steps): 15 s on 4 vCPUs (AMD EPYC).", "r²SCAN single point with band energies (6 atoms, 294 k-points, bands at 148 k-points): 13 s on 4 vCPUs (AMD EPYC).", "Together these used 16 vCPU-minutes."]}}